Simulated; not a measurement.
{"material": "amorphous SiO₂/largely crystalline HfO₂ with an oxide layer of 50% Ce and 50% Zr", "family": "dipole layers between amorphous silica and largely crystalline hafnia", "design": {"dopant": "Ce", "codopant": "Zr", "share": 50}, "added_cations_1e14_per_cm2": {"Ce": 3.63, "Zr": 3.63}, "method": "Learned potentials made this structure. NEP89 quenched the two films, and PET-MAD relaxed them, and then, with every mass set to 25 u, melted the middle of the stack at 5000 K, held it at 3200 K for 4.5 ps, cooled it to 1400 K in 9 ps and then to 100 K, and relaxed it. r²SCAN at 500 eV (PAW, Γ point, dipole correction) then relaxed it for up to 12 steps, towards 0.12 eV/Å. Atoms tagged 0 stayed where the potentials put them, and those tagged 2 moved as one body. The undoped stacks' and crystalline oxides' values were calculated beforehand in the DFT code, with the same PAW files. A threshold shift is the vacuum step of a blank, which is the same stack with a layer of HfO₂, less this stack's.", "check_against_measurements": "This method missed its check: for six elements, differences between mean shifts were 0.32 V off, where 0.25 was allowed and predicting no change gives 0.44. That supports a large change's direction, and not its size. The other quantities are unchecked. No measured shift was compared for Ce. No measured shift was compared for Zr.", "limits": "There is no silicon channel, gate metal or fixed charge, and the layer was put at the interface by hand. The potentials have no explicit long-range electrostatics. PET-MAD's energies favour large dipoles more than r²SCAN's do, so it probably exaggerates differences between layers. The slab's free faces can set its gap. The melt's height is fixed by an assumed volume for each oxide, which the added thickness mostly repeats.", "note": "This is one small glass. Its step scatters from glass to glass by 0.6 to 1.2 V, depending on the layer, so only the mean of many is a prediction. A state's shares are as the DFT code divides it among the atoms, and another division would give other shares.", "zero_of_the_shifts": "The blank only adds HfO₂ to HfO₂, which should shift nothing, yet its vacuum step lies 0.26 ± 0.05 V from that of the stack with no layer, for an unknown cause. So the zero of these shifts is unsure by about that much, and those from the blank were mostly more negative than the measured ones.", "threshold_shift_of_all_cells_V": {"mean": -0.404, "standard_error": 0.06, "cells": 124, "mean_from_the_stack_with_no_layer": -0.144}, "r2SCAN": {"vacuum_step_hafnia_less_silica_eV": -1.087, "slab_gap_eV": 1.56, "highest_filled_state_shares": {"O": 0.95, "Si": 0.0, "Hf": 0.05, "Ce": 0.0, "Zr": 0.0}, "lowest_empty_state_shares": {"O": 0.04, "Si": 0.0, "Hf": 0.0, "Ce": 0.96, "Zr": 0.0}, "threshold_shift_V": -0.703, "largest_force_left_eV_per_angstrom": 0.109, "dopants": {"Ce": {"effective_coordination_number": 5.02, "oxygen_bond_angstrom": 2.225, "share_of_its_oxygens_on_Si": 0.33, "share_of_its_oxygens_on_Hf": 0.67}, "Zr": {"effective_coordination_number": 4.72, "oxygen_bond_angstrom": 2.071, "share_of_its_oxygens_on_Si": 0.24, "share_of_its_oxygens_on_Hf": 0.65}}, "Si_O_Si_bridges": 41, "oxygens_on_one_Si": 14, "O_O_bonds": 0}, "structure_from_the_learned_potentials": {"cell_angstrom": [10.5, 10.5, 29.0], "elements": "O O Si O Si O Si O O O O Si O Si O O Si O O O O O O Si O O O O Si O O O Si Si Si O O Si O O Si O Si O O Si Si O O Si O Si Si O Si Si O O O O O O O O O O O Si O O Si Si Hf O O Hf O Hf Hf O O O O O O Hf O Hf O O O O O Hf Hf O Hf Hf O O Hf Hf O O Hf Hf Hf O O Hf O Hf O O O O O O Hf Hf O O O Hf O Hf O O O O O O O O O O O O Hf O O O Hf Hf O O O Ce O O Ce O O O O Zr O Zr Ce O O O Zr Ce Zr O O O", "tags": "111000110001001010101111110011110111101001001100010100001011100110110101222222112212222211212222122111211211212111222212121211211121111121121121111111111111111111111111", "positions_angstrom": [[9.844, 0.152, 12.706], [2.167, 5.208, 9.75], [1.192, 6.162, 10.644], [10.055, 2.446, 8.868], [4.059, 4.326, 5.918], [10.076, 6.903, 7.71], [2.901, 2.386, 16.814], [7.374, 10.186, 11.862], [9.13, 8.247, 5.832], [6.52, 6.773, 7.673], [8.006, 0.011, 5.764], [4.546, 9.326, 10.5], [5.602, 4.932, 5.852], [1.937, 6.441, 5.61], [1.149, 7.515, 9.677], [5.473, 0.71, 6.501], [6.918, 3.0, 12.105], [7.048, 4.171, 7.905], [5.837, 0.114, 14.19], [9.766, 10.467, 7.616], [9.546, 8.449, 11.345], [5.586, 8.306, 9.792], [4.441, 0.3, 9.834], [3.992, 1.66, 9.12], [2.208, 3.876, 13.357], [10.065, 5.908, 10.758], [3.003, 5.303, 5.072], [2.064, 6.485, 7.236], [8.744, 9.487, 12.328], [6.498, 7.877, 15.248], [4.6, 6.229, 13.777], [3.824, 1.817, 15.638], [3.913, 1.186, 6.345], [8.823, 6.968, 10.949], [6.161, 3.738, 9.212], [9.371, 0.688, 10.208], [1.788, 6.427, 12.121], [9.46, 9.825, 6.126], [4.93, 4.805, 9.53], [7.665, 1.368, 7.958], [1.809, 9.397, 5.868], [8.05, 7.44, 9.594], [6.841, 5.403, 6.85], [6.835, 9.361, 7.877], [5.834, 1.766, 12.12], [0.217, 1.775, 10.257], [6.793, 7.977, 8.732], [0.389, 10.054, 5.343], [3.007, 0.001, 5.635], [6.01, 0.219, 12.586], [3.948, 2.685, 5.626], [3.404, 4.407, 9.053], [1.074, 7.456, 8.071], [0.328, 6.162, 5.306], [9.141, 1.09, 8.633], [9.542, 6.713, 6.184], [2.193, 1.137, 13.002], [3.537, 4.511, 7.399], [3.106, 8.683, 10.605], [7.05, 3.524, 10.554], [8.319, 2.377, 12.65], [3.166, 1.264, 7.79], [1.465, 8.93, 7.431], [0.569, 2.747, 11.499], [6.465, 4.168, 13.103], [2.218, 7.992, 5.106], [3.12, 2.913, 9.691], [9.266, 1.46, 13.598], [8.254, 5.712, 6.07], [5.407, 2.377, 8.774], [6.946, 0.243, 7.007], [1.355, 2.542, 12.972], [9.871, 8.866, 23.49], [2.868, 2.369, 21.921], [8.116, 4.773, 23.917], [8.12, 0.959, 22.402], [9.866, 2.371, 21.918], [4.618, 0.959, 22.405], [4.545, 5.246, 18.336], [7.996, 1.124, 20.223], [2.868, 7.617, 21.905], [1.119, 10.011, 23.922], [4.711, 3.738, 19.868], [8.123, 10.015, 23.923], [9.87, 5.09, 22.102], [6.37, 8.868, 23.494], [6.368, 10.344, 22.113], [1.121, 6.205, 22.385], [4.517, 1.129, 20.284], [7.872, 5.578, 15.321], [4.616, 10.015, 23.928], [7.469, 10.324, 16.98], [9.874, 7.617, 21.902], [2.87, 3.622, 23.503], [6.369, 3.626, 23.498], [8.117, 2.329, 23.874], [2.931, 2.532, 19.797], [9.868, 3.624, 23.5], [9.871, 10.344, 22.106], [1.281, 8.242, 18.34], [4.689, 10.148, 18.6], [8.074, 9.17, 15.415], [4.621, 2.327, 23.878], [2.664, 6.016, 18.272], [6.54, 7.415, 19.625], [1.12, 0.958, 22.4], [1.135, 4.704, 17.416], [1.465, 5.828, 15.586], [1.119, 7.569, 23.861], [9.892, 7.36, 19.508], [1.12, 4.767, 23.918], [4.77, 7.672, 16.19], [6.546, 5.806, 18.304], [4.678, 5.728, 16.422], [6.369, 5.091, 22.097], [8.122, 7.575, 23.856], [6.365, 2.37, 21.918], [2.871, 5.088, 22.104], [2.797, 7.495, 19.703], [8.12, 6.208, 22.383], [4.6, 6.464, 20.218], [4.621, 4.772, 23.919], [8.223, 6.432, 20.317], [2.869, 8.866, 23.493], [8.148, 8.096, 18.478], [8.279, 10.124, 18.802], [1.115, 2.324, 23.875], [6.353, 9.483, 19.544], [1.265, 1.199, 20.207], [10.03, 9.372, 19.602], [6.371, 7.62, 21.904], [9.75, 8.456, 16.014], [2.782, 1.258, 18.072], [1.499, 2.983, 16.374], [1.329, 3.722, 19.286], [6.913, 3.278, 16.453], [4.623, 7.574, 23.856], [1.784, 9.034, 13.465], [6.275, 2.446, 19.826], [2.869, 10.342, 22.109], [7.771, 3.575, 19.18], [1.109, 6.562, 20.331], [4.62, 6.206, 22.384], [1.154, 10.323, 18.55], [4.603, 9.889, 16.567], [8.412, 8.585, 13.583], [9.891, 0.935, 18.206], [6.195, 1.434, 15.963], [5.77, 1.408, 18.16], [10.31, 6.322, 17.73], [2.896, 10.266, 14.812], [1.506, 9.988, 16.472], [4.891, 9.679, 12.061], [0.074, 2.312, 13.99], [3.533, 3.556, 17.746], [7.969, 4.781, 17.147], [2.979, 9.514, 19.482], [6.719, 6.037, 13.768], [1.433, 9.575, 11.527], [8.415, 0.738, 14.766], [2.946, 7.953, 15.429], [9.759, 3.872, 17.555], [2.672, 5.765, 13.842], [9.788, 2.685, 19.496], [1.012, 7.752, 16.404], [1.433, 0.712, 10.152], [4.763, 7.897, 18.234], [7.776, 6.474, 12.065]]}, "structure_after_r2SCAN": {"cell_angstrom": [10.5, 10.5, 29.0], "elements": "O O Si O Si O Si O O O O Si O Si O O Si O O O O O O Si O O O O Si O O O Si Si Si O O Si O O Si O Si O O Si Si O O Si O Si Si O Si Si O O O O O O O O O O O Si O O Si Si Hf O O Hf O Hf Hf O O O O O O Hf O Hf O O O O O Hf Hf O Hf Hf O O Hf Hf O O Hf Hf Hf O O Hf O Hf O O O O O O Hf Hf O O O Hf O Hf O O O O O O O O O O O O Hf O O O Hf Hf O O O Ce O O Ce O O O O Zr O Zr Ce O O O Zr Ce Zr O O O", "tags": "111000110001001010101111110011110111101001001100010100001011100110110101222222112212222211212222122111211211212111222212121211211121111121121121111111111111111111111111", "positions_angstrom": [[9.788, 0.141, 12.65], [2.201, 5.224, 9.714], [1.24, 6.152, 10.633], [10.055, 2.446, 8.868], [4.059, 4.326, 5.918], [10.076, 6.903, 7.71], [2.891, 2.214, 16.565], [7.371, 10.25, 11.586], [9.13, 8.247, 5.832], [6.52, 6.773, 7.673], [8.006, 0.011, 5.764], [4.549, 9.319, 10.5], [5.602, 4.932, 5.852], [1.937, 6.441, 5.61], [1.177, 7.524, 9.675], [5.473, 0.71, 6.501], [6.902, 2.982, 12.102], [7.048, 4.171, 7.905], [6.169, -0.09, 14.108], [9.766, 10.467, 7.616], [9.564, 8.439, 11.259], [5.59, 8.303, 9.79], [4.452, 0.301, 9.849], [3.979, 1.652, 9.126], [2.298, 3.837, 13.29], [10.117, 5.893, 10.692], [3.003, 5.303, 5.072], [2.064, 6.485, 7.236], [8.702, 9.519, 12.147], [6.482, 7.717, 15.166], [4.673, 6.373, 13.684], [3.835, 1.656, 15.399], [3.913, 1.186, 6.345], [8.868, 6.937, 10.872], [6.158, 3.715, 9.198], [9.484, 0.635, 10.182], [1.834, 6.386, 12.107], [9.46, 9.825, 6.126], [4.953, 4.8, 9.532], [7.665, 1.368, 7.958], [1.809, 9.397, 5.868], [8.071, 7.44, 9.548], [6.841, 5.403, 6.85], [6.835, 9.361, 7.877], [5.822, 1.743, 12.239], [0.286, 1.792, 10.193], [6.793, 7.977, 8.732], [0.389, 10.054, 5.343], [3.007, 0.001, 5.635], [6.087, 0.164, 12.516], [3.948, 2.685, 5.626], [3.432, 4.406, 9.045], [1.074, 7.456, 8.071], [0.328, 6.162, 5.306], [9.141, 1.09, 8.633], [9.542, 6.713, 6.184], [2.191, 1.107, 12.878], [3.537, 4.511, 7.399], [3.11, 8.679, 10.612], [7.03, 3.445, 10.538], [8.324, 2.386, 12.613], [3.166, 1.264, 7.79], [1.465, 8.93, 7.431], [0.622, 2.772, 11.421], [6.422, 4.156, 13.074], [2.218, 7.992, 5.106], [3.139, 2.923, 9.701], [9.292, 1.473, 13.548], [8.254, 5.712, 6.07], [5.391, 2.367, 8.747], [6.946, 0.243, 7.007], [1.407, 2.544, 12.886], [9.759, 8.688, 23.202], [2.755, 2.191, 21.634], [8.004, 4.595, 23.629], [8.008, 0.781, 22.114], [9.753, 2.193, 21.631], [4.506, 0.781, 22.117], [4.438, 5.088, 18.044], [7.871, 0.952, 19.932], [2.756, 7.439, 21.617], [1.007, 9.833, 23.634], [4.616, 3.591, 19.642], [8.01, 9.837, 23.635], [9.757, 4.912, 21.815], [6.258, 8.69, 23.206], [6.256, 10.166, 21.825], [1.009, 6.027, 22.097], [4.42, 0.948, 19.983], [7.957, 5.508, 15.167], [4.504, 9.837, 23.64], [7.285, 10.25, 16.773], [9.762, 7.439, 21.615], [2.758, 3.444, 23.215], [6.256, 3.448, 23.21], [8.005, 2.151, 23.586], [2.86, 2.352, 19.524], [9.755, 3.446, 23.213], [9.758, 10.166, 21.819], [1.105, 8.024, 18.067], [4.562, 9.995, 18.26], [7.898, 9.167, 15.183], [4.508, 2.149, 23.591], [2.531, 5.788, 18.047], [6.399, 7.266, 19.347], [1.007, 0.78, 22.113], [1.018, 4.508, 17.16], [1.293, 5.664, 15.408], [1.007, 7.391, 23.573], [9.771, 7.21, 19.293], [1.007, 4.589, 23.631], [4.629, 7.492, 15.852], [6.406, 5.688, 17.988], [4.348, 5.537, 16.101], [6.257, 4.913, 21.809], [8.01, 7.397, 23.568], [6.252, 2.192, 21.63], [2.759, 4.91, 21.817], [2.683, 7.305, 19.42], [8.008, 6.03, 22.095], [4.488, 6.301, 19.934], [4.508, 4.594, 23.631], [8.087, 6.256, 20.025], [2.757, 8.688, 23.205], [8.042, 7.946, 18.231], [8.166, 9.96, 18.541], [1.003, 2.146, 23.588], [6.198, 9.317, 19.233], [1.167, 1.011, 19.913], [9.926, 9.216, 19.365], [6.259, 7.442, 21.616], [9.58, 8.352, 15.735], [2.709, 1.053, 17.778], [1.498, 2.825, 16.122], [1.248, 3.518, 19.021], [6.883, 3.323, 16.319], [4.511, 7.396, 23.568], [1.57, 9.036, 13.272], [6.181, 2.325, 19.546], [2.757, 10.164, 21.821], [7.724, 3.457, 19.012], [0.987, 6.38, 20.051], [4.508, 6.028, 22.096], [1.03, 10.125, 18.292], [4.378, 9.629, 16.232], [8.187, 8.597, 13.329], [9.778, 0.731, 17.927], [6.244, 1.531, 15.731], [5.628, 1.316, 17.86], [10.05, 6.083, 17.49], [2.752, 10.152, 14.613], [1.369, 9.782, 16.23], [4.905, 9.661, 12.063], [0.114, 2.321, 13.879], [3.534, 3.336, 17.521], [8.054, 4.835, 17.014], [2.872, 9.318, 19.155], [6.778, 6.045, 13.656], [1.342, 9.573, 11.321], [8.492, 0.817, 14.772], [2.755, 7.705, 15.077], [9.692, 3.61, 17.302], [2.746, 5.744, 13.831], [9.71, 2.481, 19.24], [0.806, 7.593, 16.124], [1.526, 0.772, 10.036], [4.619, 7.688, 17.918], [7.838, 6.377, 11.955]]}, "run_times": ["melt and quench of 2 cells with the learned potential PET-MAD, 64 runs (168 atoms): 3,961 to 6,236 s each on 4 vCPUs (AMD EPYC, Intel Xeon).", "r²SCAN relaxation, 126 runs (168 atoms): 419 to 7,261 s each on 16 vCPUs (AMD EPYC, Intel Xeon).", "HSE06 single point, 4 runs (168 atoms): 572 to 2,660 s each on 16 vCPUs (AMD EPYC, Intel Xeon).", "r²SCAN relaxation, with no result as it passed its time limit: 21,604 s on 16 vCPUs (AMD EPYC)."]}